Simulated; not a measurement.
{"formula": "CoCrN2", "space_group": "R3m", "property": "relaxed structure and formation energy", "method": {"name": "r²SCAN", "program": "dft", "known_error": "On magnetic metals in our tests, it missed measured formation enthalpies by 0.08 eV per atom and volumes by 2% on average. Its competing phases and elements may have used any of our builds. Put on one zero, their energies agreed within 0.13 meV per atom in nine of ten, but about one magnetic run in fifty ended in another state."}, "notes": ["A learned potential took the relaxation's first steps, and DFT finished it. No distortion of lower symmetry was looked for, except any that an order of spins or orbitals brings, so the crystal may be unstable against one.", "The hull is built from a list of measured and predicted phases of these elements, in the same method. Most of those were relaxed by a learned potential and then loosely by DFT, which in a few left the potential's cell as it was.", "In our tests the cohesive energies of 22 transition metals missed by 0.4 eV per atom on average, and a compound carries its elements' errors in proportion.", "The states at the Fermi level are averaged over about 0.1 eV.", "A label such as N1 counts that element's sites, in the structure's order.", "r²SCAN can give a metal moments that are too large, or that the real one lacks, and can choose the wrong order.", "r²SCAN puts the magnetic metals Cr, Fe and Co too low in energy beside many of their compounds, so this crystal's energy above the hull may be too high."], "structure": {"cell": {"a": 3.104, "c": 14.787}, "sites": [["Co", "3a", 0, 0, 0], ["Cr", "3a", 0, 0, 0.4937], ["N", "3a", 0, 0, 0.3704], ["N", "3a", 0, 0, 0.8686]], "relaxed_in": "r²SCAN", "before_relaxation": {"source": "a calculated one from the Alexandria database", "space_group": "R3m", "cell": {"a": 3.056, "c": 14.91}, "sites": [["Co", "3a", 0, 0, 0], ["Cr", "3a", 0, 0, 0.4926], ["N", "3a", 0, 0, 0.3705], ["N", "3a", 0, 0, 0.8704]]}}, "values": {"formation_energy_eV_per_atom": -0.311, "energy_above_hull_meV_per_atom": 125, "cohesive_energy_eV_per_atom": 4.76, "band_gap_eV": 0.0, "states_at_fermi_level_per_eV_per_atom": 0.44, "unenhanced_sommerfeld_coefficient_mJ_per_K2_per_mol_of_atoms": 1.04, "density_g_per_cm3": 5.61, "volume_Å3_per_atom": 10.28, "magnetic_order": "ferrimagnetic", "kind_of_order_is_decided_in_this_method": true, "net_moment_μB_per_formula_unit": 0.17, "dimensions_of_bonding": 3, "is_polar": true, "nearest_neighbours_Å": {"Cr–N": 1.82, "Co–N": 1.87}, "neighbours": {"Co": "4 N (3 at 1.87 and 1 at 1.94 Å) [CoN₄ tetrahedron]", "Cr": "4 N (1 at 1.82 and 3 at 1.89 Å) [CrN₄ tetrahedron]", "N1": "1 Cr at 1.82 Å and 3 Co at 1.87 Å", "N2": "3 Cr at 1.89 Å and 1 Co at 1.94 Å"}, "shortest_distances_of_other_pairs_Å": {"Co–Cr": 2.97, "Co–Co": 3.1, "Cr–Cr": 3.1}, "lowest_mixture_of_other_formulas": [{"formula": "CrN", "space_group": "Fm-3m", "share_of_atoms": 0.5, "formation_energy_eV_per_atom": -0.862, "structure_is_from": "the Materials Project"}, {"formula": "N2", "space_group": "Pa-3", "share_of_atoms": 0.25, "formation_energy_eV_per_atom": -0.016, "structure_is_from": "the Materials Project"}, {"formula": "Co", "share_of_atoms": 0.25}], "energy_above_that_mixture_meV_per_atom": 125}, "notes_on_the_results": {"notes": ["Through its 4 N, Co shares corners with 6 Co (Co–N–Co 112°) and 6 Cr. Through its 4 N, Cr shares corners with 6 Co and 6 Cr (Cr–N–Cr 110°).", "The formation energy is relative to ferromagnetic fcc Co (lower in r²SCAN than its usual form), antiferromagnetic bcc Cr and N₂ molecules.", "Another structure of this formula, one from our own calculations in space group P-4m2, lies 39 meV per atom below the crystal. That structure has a formation energy of −0.350 eV per atom and 10.3 Å³ per atom, and is listed with 4 atoms in its primitive cell. On its own mesh of k-points, that structure's gap is zero in r²SCAN (a full calculation may find another magnetic order, and a gap that differs by about 1 eV).", "The relaxed crystal is itself among the listed phases, one built by analogy with a form of CoMnN₂."]}, "run_times": {"relaxation_and_ground_state": ["The learned potential PET-OMat, first guess at the structure, which DFT may not use (4 atoms): 9 s on 4 vCPUs (AMD EPYC).", "r²SCAN single point, 13 runs: from 8 s (4 atoms, 256 k-points, spin-polarised) to 14 s (8 atoms, 675 k-points, spin-polarised, light settings) on 4 vCPUs (AMD EPYC), summing to 2.6 min.", "r²SCAN single point, 8 runs (spin-polarised): from 8 s (8 atoms, 686 k-points, light settings) to 78 s (16 atoms, 1,728 k-points) on 16 vCPUs (AMD EPYC), summing to 2.9 min.", "r²SCAN relaxation, 6 runs (spin-polarised): from 9 s (8 atoms, 432 k-points, 7 steps) to 2.5 min (16 atoms, 1,728 k-points, 8 steps) on 16 vCPUs (AMD EPYC), summing to 4.2 min.", "r²SCAN single point with band energies (4 atoms, 6,912 k-points, bands at 522 k-points, spin-polarised): 19 s on 16 vCPUs (AMD EPYC).", "Together these used 2.2 vCPU-hours."]}}